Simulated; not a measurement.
{"formula": "Hf5P2Te4", "space_group": "R-3m", "property": "band gap", "method": {"name": "HSE06, without phonons or spin–orbit coupling, but for the values that name the coupling", "program": "dft", "known_error": "In our tests HSE06 closed several narrow gaps, of up to 0.3 eV, and an optical one of 0.75 eV. A zero can also be false where the real crystal has a lower symmetry."}, "notes": ["The calculation keeps the crystal's symmetry, so it could miss a gap that needs orbitals or charges to order, or atoms to pair."], "values": {"band_gap_eV": 0.0, "band_gap_with_spin_orbit_eV": 0.0}, "structure": {"cell": {"a": 3.774, "c": 61.148}, "sites": [["Hf", "3a", 0, 0, 0], ["Hf", "6c", 0, 0, 0.0638], ["Hf", "6c", 0, 0, 0.4418], ["P", "6c", 0, 0, 0.2477], ["Te", "6c", 0, 0, 0.139], ["Te", "6c", 0, 0, 0.3642]], "relaxed_in": "r²SCAN+rVV10", "starting_structure": "a guess, made by putting other elements into another crystal's structure, and relaxing or resizing it with learned potentials"}, "ground_state": {"method": "r²SCAN+rVV10", "program": "dft", "energy_above_hull_meV_per_atom": 45, "band_gap_eV": 0.0, "band_gap_with_spin_orbit_eV": 0.0, "magnetic_order": "none"}, "notes_on_the_results": {"notes": ["When HSE06 is made self-consistent with spin–orbit coupling, there is still no gap."]}, "run_times": {"this_property": ["HSE06 single point with band energies (11 atoms, 64 k-points, bands at 11 k-points): 35 s on 16 vCPUs (AMD EPYC).", "r²SCAN+SOC single point with band energies (11 atoms, 169 k-points, with a search for the band edges over many further k-points): 49 s on 16 vCPUs (Intel Xeon).", "HSE06+SOC single point with band energies (11 atoms, 64 k-points, bands at 4 k-points): 7.0 min on 32 vCPUs (Intel Xeon).", "r²SCAN single point, 2 runs (11 atoms): 10 s (49 k-points) and 28 s (338 k-points) on 4 vCPUs (Intel Xeon).", "r²SCAN single point with band energies, 2 runs (11 atoms, 256 k-points): 32 s (bands at 308 k-points) and 47 s (bands at 118 k-points) on 16 vCPUs (Intel Xeon).", "r²SCAN single point with band energies, 2 runs (11 atoms, 256 k-points): 20 s (bands at 35 k-points) and 24 s (bands at 24 k-points) on 4 vCPUs (Intel Xeon).", "Together these used 4.5 vCPU-hours."]}}